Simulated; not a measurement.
{"formula": "AgCu2IrCl8", "space_group": "P-1", "property": "plasma frequency and Fermi velocity", "method": {"name": "r²SCAN+U (U = 3 eV on Cu)", "program": "The DFT code and BoltzTraP2 26.3.1", "known_error": "In our tests on 28 metals, its plasma frequencies missed the measured ones by 13% in the median and were mostly too high, most of all in the magnets Fe and FeSn, at 1.7 and 2.6 times the measured."}, "notes": ["BoltzTraP2 interpolated the bands from 602 irreducible k-points. The sums over the Fermi surface are at 300 K, without spin–orbit coupling. The plasma frequency is Drude's, unscreened. All electrons are taken to have one mean free path λ, which isn't calculated. Correlations that make electrons heavier are left out.", "These figures depend on the U, and this method can leave a real Mott insulator metallic.", "These are the figures of the magnetic order that is given, and can change much with that order.", "The remaining notes are on the crystal's structure and ground state.", "r²SCAN+U can choose the wrong magnetic order, or give one to a crystal that really has none."], "caution": "The crystal's structure or ground state is in some doubt; see the notes after the results.", "structure": {"cell": {"a": 6.054, "b": 6.465, "c": 7.798, "alpha": 67.99, "beta": 85.78, "gamma": 74.18}, "sites": [["Ag", "1a", 0, 0, 0], ["Cu", "2i", 0.4563, 0.3273, 0.1963], ["Ir", "1b", 0, 0, 0.5], ["Cl", "2i", 0.0962, 0.1976, 0.6657], ["Cl", "2i", 0.0929, 0.2632, 0.2214], ["Cl", "2i", 0.3743, 0.7661, 0.53], ["Cl", "2i", 0.3959, 0.7364, 0.0615]], "relaxed_in": "r²SCAN+U (U = 3 eV on Cu)", "starting_structure": "a calculated one from the Alexandria database"}, "values": {"plasma_frequency_eV": 0.97, "rms_fermi_velocity_1e5_m_per_s": 1.23, "resistivity_times_mean_free_path_1e-16_ohm_m2": 68.5, "lowest_plasma_frequency_eV": 0.68, "highest_plasma_frequency_eV": 1.27, "resistivity_times_mean_free_path_along_best_axis_1e-16_ohm_m2": 41.4, "resistivity_times_mean_free_path_along_worst_axis_1e-16_ohm_m2": 128}, "ground_state": {"method": "r²SCAN+U", "program": "dft", "energy_above_hull_meV_per_atom": 49, "magnetic_order": "antiferromagnetic", "kind_of_order_is_decided_in_this_method": false}, "notes_on_the_results": {"notes": ["The plasma frequency is 1.27 eV at 19° from [1−10], 0.86 at 17° from [101] and 0.68 at 24° from [11−1], with a root mean square of 0.97. On their own k-mesh, these sums have 0.54 states per eV and atom at the Fermi level.", "The resistivity times λ is 41.4 × 10⁻¹⁶ Ω m² at 19° from [1−10], 84.3 at 17° from c and 128 at 25° from [11−1], with a harmonic mean of 68.5.", "The remaining notes are on the crystal's structure and ground state.", "The magnetic order is undecided, since the lowest states are too close to rank with confidence.", "The crystal comes out as a metal with its U, which suits insulators: a U favours moments, and an order of charges or orbitals that would open a gap can be missed.", "Spin–orbit coupling takes the ground state's largest spin moment from 0.23 to 0.14 μB."]}, "run_times": {"this_property": ["r²SCAN+U single point with band energies, 8 runs (24 atoms, 189 k-points, spin-polarised): from 77 s (bands at 82 k-points) to 5.5 min (bands at 301 k-points) on 16 vCPUs (Intel Xeon), summing to 32 min.", "BoltzTraP2, band interpolation and Boltzmann transport, 3 runs (24 atoms, 16 bands): from 3 s (82 irreducible k-points) to 4 s (602 irreducible k-points) on 4 vCPUs (AMD EPYC), summing to 11 s.", "Together these used 8.5 vCPU-hours."]}}